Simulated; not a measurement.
{"formula": "Fr2NaSb", "space_group": "P6_3/mmc", "property": "relaxed structure and formation energy", "method": {"name": "r²SCAN+rVV10", "program": "our DFT code", "known_error": "On compounds with a large volume per atom in our tests, it missed measured formation enthalpies by 0.06 eV per atom and volumes by 1.7% on average."}, "notes": ["The values with spin–orbit coupling rest on a further run, with no atom moved. All the others leave it out. In our tests on six compounds, our DFT code and VASP differed by 0.01 eV per atom on average in the coupling's effect on the formation energy.", "The hull is built from a list of measured and predicted phases of these elements, in the same method. Most of those were relaxed by a learned potential and then loosely by DFT, which in a few left the potential's cell as it was.", "Our list of phases has no other structure of this formula, so none was compared.", "Nearly all the compounds of Fr from which the hull is built are copies of like elements' compounds, so a missing competing phase is likelier than usual.", "Francium has no stable isotope, so this crystal is radioactive."], "caution": "Some of these results are doubtful; see the notes after them.", "structure": {"cell": {"a": 5.767, "c": 13.078}, "sites": [["Fr", "4f", "1/3", "2/3", 0.5891], ["Na", "2b", 0, 0, 0.25], ["Sb", "2c", "1/3", "2/3", 0.25]], "relaxed_in": "r²SCAN+rVV10", "before_relaxation": {"source": "a guess, made by putting other elements into another crystal's structure, with its cell estimated from like compounds, by learned potentials and a fit to DFT's volumes", "space_group": "P6_3/mmc", "cell": {"a": 5.903, "c": 12.871}, "sites": [["Fr", "4f", "1/3", "2/3", 0.5878], ["Na", "2b", 0, 0, 0.25], ["Sb", "2c", "1/3", "2/3", 0.25]]}}, "values": {"formation_energy_eV_per_atom": -0.512, "energy_above_hull_meV_per_atom": 0, "band_gap_eV": 0.47, "gap_is_direct": false, "least_direct_gap_eV": 0.54, "density_g_per_cm3": 5.21, "volume_Å3_per_atom": 47.08, "magnetic_order": "none", "formation_energy_with_spin_orbit_eV_per_atom": -0.523, "band_gap_with_spin_orbit_eV": 0.38, "least_direct_gap_with_spin_orbit_eV": 0.38, "dimensions_of_bonding": 3, "is_polar": false, "nearest_neighbours_Å": {"Na–Sb": 3.33, "Fr–Na": 3.94}, "neighbours": {"Fr": "3 Na at 3.94 Å, 4 Sb (3 at 3.94 and 1 at 4.43 Å) and 4 Fr (3 at 4.06 and 1 at 4.21 Å)", "Na": "3 Sb at 3.33 Å and 6 Fr at 3.94 Å", "Sb": "3 Na at 3.33 Å and 8 Fr (6 at 3.94 and 2 at 4.43 Å)"}, "lowest_mixture_of_other_formulas": [{"formula": "Fr3Sb", "space_group": "Fm-3m", "share_of_atoms": 0.5, "formation_energy_eV_per_atom": -0.488, "structure_is_by_analogy": true}, {"formula": "FrNa2Sb", "space_group": "Pmmn", "share_of_atoms": 0.5, "formation_energy_eV_per_atom": -0.537, "structure_is_by_analogy": true}], "energy_above_that_mixture_meV_per_atom": 0}, "notes_on_the_results": {"notes": ["DFT reaches this structure both by itself and after a learned potential has taken the relaxation's first steps. No distortion of lower symmetry was looked for, except any that an order of spins or orbitals brings, so the crystal may be unstable against one.", "With a gap as narrow as this crystal's, r²SCAN+rVV10 can put the wrong valley lowest, as it does in Ge.", "The formation energy is relative to bcc Fr (a calculated form, as the solid has never been made), bcc Na and rhombohedral Sb.", "The relaxed crystal is itself among the listed phases, one built by analogy with a form of Cs₂NaSb.", "No moments survive from a start with parallel spins.", "The band gap is indirect, from H to Γ. The least direct gap lies at Γ.", "Spin–orbit coupling changes the gap by at most a third, and on average narrows the direct gaps by under a third of the least one, so the bands are taken not to be inverted by it.", "In r²SCAN+rVV10, a gap as narrow as this crystal's is often half the real one, or less."]}, "run_times": {"relaxation_and_ground_state": ["The learned potential PET-MAD, first guess at the structure, which DFT may not use (8 atoms): 12 s on 4 vCPUs (Intel Xeon).", "Our DFT code, r²SCAN+rVV10 single point, 3 runs (8 atoms): from 28 s (50 k-points) to 41 s (32 k-points, spin-polarised) on 4 vCPUs (Intel Xeon), summing to 1.8 min.", "Our DFT code, r²SCAN+rVV10 relaxation, 3 runs (8 atoms): from 52 s (75 k-points, 4 steps) to 3.2 min (54 k-points, 10 steps) on 4 vCPUs (Intel Xeon), summing to 5.2 min.", "Our DFT code, r²SCAN+rVV10 relaxation (8 atoms, 147 k-points, 4 steps): 20 s on 16 vCPUs (Intel Xeon).", "Our DFT code, r²SCAN+rVV10 single point with band energies (8 atoms, 108 k-points, bands at 49 k-points): 12 s on 16 vCPUs (Intel Xeon).", "Our DFT code, r²SCAN+rVV10 single point with band energies, 2 runs (8 atoms, 108 k-points): 35 s (bands at 12 k-points) and 37 s (bands at 8 k-points) on 4 vCPUs (Intel Xeon).", "Our DFT code, r²SCAN+rVV10+SOC single point with band energies, 2 runs (8 atoms, 50 k-points): 54 s (bands at 10 k-points) and 2.2 min (with a search for the band edges over many further k-points) on 16 vCPUs (Intel Xeon).", "Together these used 92 vCPU-minutes."]}}